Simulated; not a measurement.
{"material": "amorphous SiO₂/largely crystalline HfO₂ with an oxide layer of 75% Tl and 25% Al", "family": "dipole layers between amorphous silica and largely crystalline hafnia", "design": {"dopant": "Al", "codopant": "Tl", "share": 75}, "added_cations_1e14_per_cm2": {"Al": 1.81, "Tl": 5.44}, "method": "Learned potentials made this structure. NEP89 quenched the two films, and PET-MAD relaxed them, and then, with every mass set to 25 u, melted the middle of the stack at 5000 K, held it at 3200 K for 4.5 ps, cooled it to 1400 K in 9 ps and then to 100 K, and relaxed it. r²SCAN at 500 eV (PAW, Γ point, dipole correction) then relaxed it for up to 12 steps, towards 0.12 eV/Å. Atoms tagged 0 stayed where the potentials put them, and those tagged 2 moved as one body. The undoped stacks' and crystalline oxides' values were calculated beforehand in the DFT code, with the same PAW files. A threshold shift is the vacuum step of a blank, which is the same stack with a layer of HfO₂, less this stack's.", "check_against_measurements": "This method missed its check: for six elements, differences between mean shifts were 0.32 V off, where 0.25 was allowed and predicting no change gives 0.44. That supports a large change's direction, and not its size. The other quantities are unchecked. Measured with Al alone, in other stacks: +40 mV for each 10¹⁴/cm² (Suarez-Segovia et al., IEEE Electron Device Letters), and +0.12 V for 0.56 nm of its oxide (Zheng et al., IEEE Transactions on Electron Devices, 2022). No measured shift was compared for Tl.", "limits": "There is no silicon channel, gate metal or fixed charge, and the layer was put at the interface by hand. The potentials have no explicit long-range electrostatics. PET-MAD's energies favour large dipoles more than r²SCAN's do, so it probably exaggerates differences between layers. The slab's free faces can set its gap. The melt's height is fixed by an assumed volume for each oxide, which the added thickness mostly repeats.", "note": "This is one small glass. Its step scatters from glass to glass by 0.6 to 1.2 V, depending on the layer, so only the mean of many is a prediction. A state's shares are as the DFT code divides it among the atoms, and another division would give other shares.", "zero_of_the_shifts": "The blank only adds HfO₂ to HfO₂, which should shift nothing, yet its vacuum step lies 0.26 ± 0.05 V from that of the stack with no layer, for an unknown cause. So the zero of these shifts is unsure by about that much, and those from the blank were mostly more negative than the measured ones.", "threshold_shift_of_all_cells_V": {"mean": -1.077, "standard_error": 0.091, "cells": 123, "mean_from_the_stack_with_no_layer": -0.815}, "r2SCAN": {"vacuum_step_hafnia_less_silica_eV": -0.616, "slab_gap_eV": 2.972, "highest_filled_state_shares": {"Si": 0.0, "O": 0.92, "Hf": 0.05, "Tl": 0.03, "Al": 0.0}, "lowest_empty_state_shares": {"Si": 0.21, "O": 0.32, "Hf": 0.01, "Tl": 0.47, "Al": 0.0}, "threshold_shift_V": -0.893, "largest_force_left_eV_per_angstrom": 1.0, "dopants": {"Al": {"effective_coordination_number": 4.81, "oxygen_bond_angstrom": 1.871, "share_of_its_oxygens_on_Si": 0.1, "share_of_its_oxygens_on_Hf": 0.9}, "Tl": {"effective_coordination_number": 4.79, "oxygen_bond_angstrom": 2.645, "share_of_its_oxygens_on_Si": 0.5, "share_of_its_oxygens_on_Hf": 0.7}}, "Si_O_Si_bridges": 42, "oxygens_on_one_Si": 11, "O_O_bonds": 0}, "structure_from_the_learned_potentials": {"cell_angstrom": [10.5, 10.5, 29.0], "elements": "Si O O O O O O Si O Si O O Si O Si Si O O O O O O O Si O Si Si Si O Si O O Si O Si O O O Si Si O O O O O O Si Si O O O O O O Si Si O O O O O Si Si O O O O Si O Si O Si O Hf Hf O Hf Hf Hf O O Hf Hf O O Hf Hf O Hf O O O O O O O Hf O Hf Hf O O O Hf O O O O O O Hf O O Hf O O O Hf O O O Hf O O O Hf O Hf O O O O O O O Hf Hf O Hf Hf O O O O Tl Tl O Tl Al Tl Tl O O O Tl O O Al", "tags": "00010101010100010110011010101001110000010110100111100011001011001011111012222121222122121121212221111221221122111111122222211221112121211221211111111111111111", "positions_angstrom": [[4.192, 7.309, 6.292], [10.113, 2.678, 6.968], [5.676, 0.878, 5.17], [5.196, 4.362, 11.922], [7.445, 2.252, 6.676], [4.385, 0.603, 10.708], [2.158, 2.069, 6.447], [4.699, 9.628, 11.259], [2.629, 6.923, 6.065], [6.394, 1.586, 15.096], [1.363, 6.406, 8.393], [2.716, 6.909, 10.662], [7.486, 5.762, 8.627], [6.693, 7.176, 8.514], [5.198, 10.013, 5.99], [8.463, 0.333, 9.824], [8.448, 8.192, 6.426], [7.086, 4.92, 10.038], [5.681, 4.683, 14.454], [10.499, 6.681, 6.025], [5.989, 3.708, 5.303], [4.796, 5.878, 9.725], [0.173, 7.3, 10.848], [3.377, 1.341, 7.243], [0.154, 9.22, 12.753], [1.363, 6.176, 6.765], [9.836, 0.071, 12.431], [5.959, 2.256, 6.053], [5.834, 9.75, 12.411], [1.162, 3.162, 7.129], [6.44, 9.789, 7.011], [10.43, 1.426, 13.099], [1.303, 6.499, 10.002], [1.621, 2.133, 14.997], [8.837, 1.728, 7.273], [5.156, 6.067, 5.933], [8.263, 9.516, 8.829], [6.666, 4.734, 7.673], [5.213, 7.354, 9.131], [0.049, 2.251, 14.555], [4.788, 8.552, 5.386], [4.26, 6.498, 12.909], [3.461, 8.94, 12.043], [4.737, 2.256, 7.153], [4.942, 1.797, 15.772], [1.644, 3.34, 8.684], [6.424, 5.077, 6.079], [6.958, 0.408, 12.431], [7.241, 0.735, 10.852], [3.218, 4.226, 13.944], [6.412, 1.583, 13.421], [8.926, 6.031, 7.943], [8.643, 1.626, 8.881], [3.774, 10.405, 6.659], [4.561, 4.921, 13.358], [5.433, 4.492, 10.315], [4.245, 7.67, 7.89], [7.83, 5.786, 5.578], [5.21, 8.576, 10.156], [1.404, 4.589, 6.442], [1.762, 7.258, 13.047], [0.267, 7.613, 12.511], [8.938, 6.659, 6.433], [8.978, 0.225, 6.661], [9.82, 6.673, 13.341], [2.813, 1.052, 8.74], [9.749, 0.163, 10.806], [3.558, 1.857, 10.011], [2.508, 2.338, 11.145], [3.114, 7.366, 12.207], [4.678, 3.118, 9.765], [8.029, 9.513, 7.219], [2.959, 6.613, 18.891], [9.539, 1.506, 23.403], [4.291, 9.34, 22.302], [0.792, 7.9, 23.826], [6.04, 1.504, 23.403], [2.307, 2.842, 18.908], [9.539, 6.756, 23.402], [1.995, 9.15, 17.954], [2.541, 8.223, 22.009], [7.789, 9.342, 22.305], [2.541, 6.752, 23.399], [3.976, 4.215, 20.081], [0.787, 5.46, 23.768], [0.79, 4.089, 22.3], [9.811, 4.334, 18.704], [7.785, 5.462, 23.775], [1.502, 7.176, 17.4], [0.66, 9.481, 20.226], [7.791, 2.654, 23.829], [1.368, 5.57, 15.994], [6.04, 2.975, 22.014], [5.995, 6.515, 16.654], [7.791, 7.904, 23.83], [4.29, 7.901, 23.828], [7.789, 4.092, 22.303], [6.438, 1.351, 18.209], [6.858, 4.814, 16.107], [5.97, 10.361, 19.459], [7.808, 9.871, 20.148], [2.54, 2.972, 22.008], [4.288, 2.651, 23.828], [4.693, 7.437, 17.803], [7.785, 0.213, 23.778], [9.528, 0.253, 21.818], [5.707, 9.125, 17.983], [4.243, 9.462, 20.193], [0.793, 2.651, 23.827], [2.536, 0.248, 21.817], [2.265, 3.864, 15.762], [10.298, 3.853, 14.461], [0.94, 3.45, 17.587], [2.459, 10.189, 19.523], [0.236, 6.107, 18.649], [3.26, 7.436, 16.428], [9.204, 10.193, 17.909], [0.791, 9.339, 22.301], [9.539, 8.227, 22.014], [6.035, 0.252, 21.818], [0.787, 0.21, 23.77], [4.29, 4.09, 22.301], [2.537, 5.498, 21.816], [1.174, 1.302, 19.412], [7.133, 0.28, 15.683], [6.04, 6.753, 23.402], [6.034, 5.501, 21.816], [6.043, 4.757, 19.636], [10.34, 7.582, 16.217], [3.468, 3.372, 17.266], [4.291, 0.21, 23.773], [8.855, 4.841, 17.025], [6.041, 8.226, 22.014], [7.351, 2.786, 15.675], [9.528, 5.502, 21.817], [8.355, 1.263, 17.059], [9.718, 0.396, 19.682], [9.54, 2.977, 22.014], [2.54, 1.503, 23.4], [9.905, 5.872, 15.279], [4.29, 5.459, 23.772], [7.978, 5.855, 14.837], [7.972, 4.382, 20.014], [1.225, 4.189, 20.085], [8.129, 4.374, 12.767], [6.744, 8.237, 14.884], [3.82, 1.321, 18.78], [8.455, 7.698, 18.43], [4.977, 2.282, 17.529], [3.384, 1.362, 13.424], [1.362, 4.046, 10.656], [5.916, 3.886, 17.829], [5.769, 6.564, 19.299], [9.187, 2.184, 18.771], [1.51, 9.769, 15.542], [9.751, 1.433, 15.661], [8.342, 10.326, 13.021], [2.57, 5.441, 20.064]]}, "structure_after_r2SCAN": {"cell_angstrom": [10.5, 10.5, 29.0], "elements": "Si O O O O O O Si O Si O O Si O Si Si O O O O O O O Si O Si Si Si O Si O O Si O Si O O O Si Si O O O O O O Si Si O O O O O O Si Si O O O O O Si Si O O O O Si O Si O Si O Hf Hf O Hf Hf Hf O O Hf Hf O O Hf Hf O Hf O O O O O O O Hf O Hf Hf O O O Hf O O O O O O Hf O O Hf O O O Hf O O O Hf O O O Hf O Hf O O O O O O O Hf Hf O Hf Hf O O O O Tl Tl O Tl Al Tl Tl O O O Tl O O Al", "tags": "00010101010100010110011010101001110000010110100111100011001011001011111012222121222122121121212221111221221122111111122222211221112121211221211111111111111111", "positions_angstrom": [[4.192, 7.309, 6.292], [10.113, 2.678, 6.968], [5.676, 0.878, 5.17], [5.328, 4.339, 11.928], [7.445, 2.252, 6.676], [4.463, 0.572, 10.668], [2.158, 2.069, 6.447], [4.788, 9.622, 11.284], [2.629, 6.923, 6.065], [6.35, 1.661, 14.894], [1.363, 6.406, 8.393], [2.726, 7.101, 10.566], [7.486, 5.762, 8.627], [6.693, 7.176, 8.514], [5.198, 10.013, 5.99], [8.479, 0.328, 9.791], [8.448, 8.192, 6.426], [7.128, 4.924, 10.027], [5.341, 4.759, 14.57], [10.499, 6.681, 6.025], [5.989, 3.708, 5.303], [4.813, 5.865, 9.735], [0.134, 7.237, 10.797], [3.377, 1.341, 7.243], [0.176, 9.226, 12.62], [1.363, 6.176, 6.765], [9.928, 0.112, 12.31], [5.959, 2.256, 6.053], [5.966, 9.725, 12.4], [1.162, 3.162, 7.129], [6.44, 9.789, 7.011], [10.605, 1.45, 12.916], [1.346, 6.553, 9.982], [1.678, 1.964, 14.979], [8.837, 1.728, 7.273], [5.156, 6.067, 5.933], [8.263, 9.516, 8.829], [6.666, 4.734, 7.673], [5.213, 7.354, 9.131], [0.161, 2.176, 14.421], [4.788, 8.552, 5.386], [4.224, 6.452, 12.753], [3.549, 8.977, 12.097], [4.737, 2.256, 7.153], [4.882, 1.84, 15.518], [1.644, 3.34, 8.684], [6.424, 5.077, 6.079], [7.014, 0.453, 12.354], [7.248, 0.732, 10.771], [3.088, 4.134, 13.588], [6.411, 1.676, 13.229], [8.926, 6.031, 7.943], [8.643, 1.626, 8.881], [3.774, 10.405, 6.659], [4.483, 4.898, 13.247], [5.484, 4.485, 10.319], [4.245, 7.67, 7.89], [7.83, 5.786, 5.578], [5.246, 8.567, 10.16], [1.404, 4.589, 6.442], [1.752, 7.262, 12.942], [0.255, 7.62, 12.435], [8.938, 6.659, 6.433], [8.978, 0.225, 6.661], [9.8, 6.751, 13.313], [2.813, 1.052, 8.74], [9.806, 0.179, 10.699], [3.618, 1.83, 10.01], [2.564, 2.312, 11.128], [3.126, 7.42, 12.146], [4.721, 3.112, 9.76], [8.029, 9.513, 7.219], [3.108, 6.702, 18.584], [9.392, 1.547, 23.059], [4.144, 9.38, 21.958], [0.645, 7.941, 23.483], [5.893, 1.545, 23.06], [2.293, 2.89, 18.647], [9.392, 6.796, 23.058], [1.934, 9.211, 17.643], [2.394, 8.263, 21.666], [7.642, 9.383, 21.961], [2.393, 6.793, 23.055], [3.74, 4.314, 19.702], [0.64, 5.5, 23.425], [0.643, 4.129, 21.957], [9.805, 4.359, 18.557], [7.638, 5.503, 23.432], [1.645, 7.215, 17.151], [0.541, 9.516, 19.875], [7.644, 2.695, 23.485], [1.424, 5.658, 15.71], [5.893, 3.015, 21.67], [6.338, 6.796, 16.278], [7.644, 7.944, 23.486], [4.142, 7.941, 23.484], [7.642, 4.133, 21.96], [6.393, 1.487, 17.948], [6.837, 4.914, 15.864], [5.85, 10.476, 19.165], [7.694, 9.949, 19.826], [2.393, 3.013, 21.664], [4.141, 2.692, 23.484], [4.872, 7.526, 17.394], [7.638, 0.254, 23.434], [9.381, 0.294, 21.474], [5.666, 9.29, 17.65], [4.143, 9.512, 19.869], [0.645, 2.691, 23.483], [2.388, 0.289, 21.473], [2.189, 3.869, 15.476], [10.586, 3.809, 14.371], [0.895, 3.556, 17.344], [2.374, 10.244, 19.238], [0.634, 6.066, 18.631], [3.343, 7.513, 16.129], [9.096, 10.265, 17.629], [0.644, 9.379, 21.957], [9.392, 8.268, 21.67], [5.888, 0.292, 21.474], [0.64, 0.25, 23.427], [4.143, 4.13, 21.957], [2.39, 5.539, 21.472], [1.117, 1.343, 19.076], [7.064, 0.328, 15.448], [5.893, 6.793, 23.059], [5.887, 5.542, 21.472], [5.891, 4.826, 19.344], [10.256, 7.53, 16.159], [3.406, 3.412, 16.972], [4.143, 0.25, 23.429], [8.884, 5.057, 16.915], [5.894, 8.266, 21.67], [7.315, 2.821, 15.514], [9.381, 5.543, 21.473], [8.282, 1.37, 16.833], [9.656, 0.454, 19.388], [9.393, 3.017, 21.67], [2.393, 1.544, 23.057], [9.917, 5.813, 15.209], [4.143, 5.499, 23.428], [8.143, 5.21, 14.39], [7.823, 4.391, 19.7], [1.029, 4.059, 19.867], [8.593, 4.128, 12.391], [7.911, 8.493, 14.982], [3.808, 1.38, 18.522], [8.63, 7.626, 18.629], [4.918, 2.382, 17.256], [3.378, 1.202, 13.381], [1.547, 4.102, 10.692], [5.816, 3.995, 17.522], [5.918, 6.643, 18.912], [9.17, 2.296, 18.476], [1.395, 9.756, 15.358], [9.678, 1.412, 15.382], [8.436, 10.474, 12.933], [2.171, 5.597, 19.658]]}, "run_times": ["melt and quench of 2 cells with the learned potential PET-MAD, 64 runs (158 atoms): 2,006 to 5,754 s each on 4 vCPUs (AMD EPYC, Intel Xeon).", "r²SCAN relaxation, 123 runs (158 atoms): 98 to 1,261 s each on 16 vCPUs (AMD EPYC, Intel Xeon).", "HSE06 single point, 4 runs (158 atoms): 378 to 661 s each on 16 vCPUs (AMD EPYC, Intel Xeon)."]}